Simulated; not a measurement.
{"formula": "CoS2", "space_group": "Pa-3", "property": "relaxed structure and ground state", "method": {"name": "PBEsol", "program": "dft", "in_general": "The crystal is relaxed with density functional theory in a plane-wave PAW code, using PBEsol, a GGA functional, with spin. DFT starts from a learned potential's guess (PET-MAD or PET-OMat) where that lies near the starting structure, and from the starting structure too where the guess goes far. A few collinear magnetic orders are tried wherever a moment survives, and the relaxation keeps the starting symmetry unless such an order lowers it. All this is at 0 K, for perfectly ordered crystals, without zero-point energy, spin–orbit coupling, a Hubbard U or long-range dispersion forces.", "caveats": ["The ground state's runs didn't search the filling of the open d or f shell, so a state of lower energy, perhaps with a gap, may have been missed."]}, "structure": {"cell": {"a": 5.398}, "sites": [["Co", "4a", 0, 0, 0], ["S", "8c", 0.3828, 0.3828, 0.3828]], "relaxed_in": "PBEsol", "starting_structure": "a measured one from the Crystallography Open Database", "before_relaxation": {"space_group": "Pa-3", "cell": {"a": 5.538}, "sites": [["Co", "4a", 0, 0, 0], ["S", "8c", 0.3899, 0.3899, 0.3899]]}}, "values": {"volume_Å3_per_atom": 13.11, "density_g_per_cm3": 5.2, "formation_energy_eV_per_atom": -0.517, "band_gap_eV": 0.0, "magnetic_order": "ferromagnetic", "net_spin_moment_μB_per_formula_unit": 0.88, "largest_atomic_spin_moment_μB": 0.75}, "measured": ["Measured at an unlisted temperature: a = 5.538 Å (Nowack et al., Acta Crystallographica B, 1991; COD 9007682). The relaxed volume is 7.4% smaller. In the measured cell, the relaxed fractional coordinates put every atom within 0.07 Å of its measured place. One S atom's nearest S in the measured crystal lies at 2.11 Å, and in the relaxed one those two lie 2.19 Å apart. Either the calculation or the measurement may be at fault, since published coordinates are often much less sure than the cell."], "notes_on_the_results": {"notes": ["Relaxed CoS₂: space group Pa-3, 12 atoms in the primitive cell, 13.11 Å³ per atom, 5.20 g/cm³", "Neighbours: Co has 6 S at 2.25 Å [CoS₆ octahedron, angles 85 to 95°]. S has 1 S at 2.19 Å and 3 Co at 2.25 Å. The shortest Co–Co distance is 3.82 Å.", "Formation energy: −0.517 eV per atom, from ferromagnetic hcp Co (space group P6_3/mmc) and orthorhombic S₈ (space group Fddd).", "Magnetism: ferromagnetic, with a net moment of 0.88 μB per formula unit (μ₀M = 0.261 T). The moments within atomic spheres, whose radii are about 0.4 of each atom's shortest bond and so grow with it, are Co 0.75, S 0.04 μB.", "This is the lowest state found from 12 collinear starts. On the structure relaxed from parallel spins, rougher runs with fewer k-points give the states these energies in meV per Co, by the share of Co–Co pairs that are opposed: parallel, 0; 1/3 at 3.82 Å (0.4 μB on Co), +9.7; no moments, +11.2. With each relaxed and with the full k-points, the best other state lies 8.4 meV per Co higher.", "Band gap (PBEsol): none, so it is a metal. The density of states at the Fermi level, averaged over about 0.1 eV, is 0.50 per eV per atom. Its spin polarisation is 30%, in favour of the majority spin."]}, "run_times": {"this_calculation": ["PBEsol single point, 10 runs (12 atoms): from 6 s (54 k-points, spin-polarised) to 88 s (250 k-points, spin-polarised, light settings) on 4 vCPUs (Intel Xeon), summing to 4.9 min.", "PBEsol single point, 9 runs (spin-polarised, light settings): from 5 s (12 atoms, 250 k-points) to 3.3 min (24 atoms, 128 k-points) on 16 vCPUs, summing to 6.1 min.", "PBEsol relaxation, 6 runs (spin-polarised): from 19 s (12 atoms, 250 k-points, 6 steps) to 4.2 min (24 atoms, 432 k-points, 6 steps) on 16 vCPUs (AMD EPYC), summing to 14 min.", "PBEsol relaxation (12 atoms, 250 k-points, 6 steps): 19 s on 4 vCPUs (Intel Xeon).", "PBEsol single point with band energies (12 atoms, 864 k-points, bands at 98 k-points, spin-polarised): 13 s on 16 vCPUs (AMD EPYC).", "Together these used 5.7 vCPU-hours."]}}